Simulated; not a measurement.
{"formula": "CaPt4P2", "space_group": "P4_2/mnm", "property": "electric field gradients and quadrupole couplings", "method": {"name": "r²SCAN", "program": "dft", "known_error": "In our tests on 74 crystals, 83 quadrupole couplings of various elements lay typically 10% from the measured ones, and within 25% four times in five, though small ones can be far off."}, "notes": ["The gradients are for atoms at rest. Vzz is the tensor's principal value of largest size. A coupling is the size of eQVzz/h, for the isotope's tabulated quadrupole moment Q (Stone, IAEA, INDC(NDS)-0833, 2021).", "Spin–orbit coupling is left out, which can move the gradients at and beside Pt. In our tests it moved some heavy elements' by next to nothing, and Bi's in Bi₂Se₃ by over half."], "caution": "Some of these results are doubtful; see the notes after them.", "structure": {"cell": {"a": 7.823, "c": 3.698}, "sites": [["Ca", "2a", 0, 0, 0], ["Pt", "8i", 0.1869, 0.5661, 0], ["P", "4f", 0.2707, 0.2707, 0]], "relaxed_in": "r²SCAN", "starting_structure": "a calculated one from the Alexandria database"}, "values": {"sites": {"Ca": {"Vzz_1e21_V_per_m2": 2.31, "asymmetry": 0.71, "Vzz_axis": "at right angles to c", "isotope": "43Ca", "quadrupole_coupling_size_MHz": 2.28, "highest_NQR_line_MHz": 0.462}, "Pt": {"Vzz_1e21_V_per_m2": null}, "P": {"Vzz_1e21_V_per_m2": -0.58, "asymmetry": 0.09}}}, "ground_state": {"method": "r²SCAN", "program": "dft", "energy_above_hull_meV_per_atom": 121, "magnetic_order": "none"}, "notes_on_the_results": {"notes": ["In 10²¹ V/m², Vzz comes out as −5.62 (asymmetry 0.74) at Pt. That isn't given as a value, since it's what is left of large parts that cancel, on which our codes have disagreed.", "At P, a coarser mesh of k-points may change the gradient by up to a quarter, or by 0.04 × 10²¹ V/m² where it is small."]}, "run_times": {"this_property": ["r²SCAN single point with electric field gradients (14 atoms, 792 k-points): 18 s on 16 vCPUs (Intel Xeon).", "r²SCAN single point with electric field gradients (14 atoms, 400 k-points): 37 s on 4 vCPUs (Intel Xeon).", "Together these used 7.3 vCPU-minutes."]}}